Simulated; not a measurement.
{"formula": "GdYScSbO7", "space_group": "Imma", "property": "relaxed structure and formation energy", "method": {"name": "r²SCAN", "program": "dft", "known_error": "On oxides and halides in our tests, it missed measured formation enthalpies by 0.07 eV per atom and volumes by 1% on average. Its competing phases and elements may have used any of our builds. Put on one zero, their energies agreed within 0.13 meV per atom in nine of ten, but about one magnetic run in fifty ended in another state."}, "notes": ["A learned potential took the relaxation's first steps, and DFT finished it. No distortion of lower symmetry was looked for, except any that an order of spins or orbitals brings, so the crystal may be unstable against one.", "The values with spin–orbit coupling rest on a further run, with no atom moved and the spins started along c. All the others leave it out.", "The hull is built from a list of measured and predicted phases of these elements, in the same method. Most of those were relaxed by a learned potential and then loosely by DFT, which in a few left the potential's cell as it was.", "In our tests the cohesive energies of 22 transition metals missed by 0.4 eV per atom on average, and a compound carries its elements' errors in proportion.", "A label such as O1 counts that element's sites, in the structure's order.", "Our list of phases has no other structure of this formula, so none was compared.", "The relaxed crystal is itself among the listed phases, one from the Materials Project.", "The gap in r²SCAN is typically 20 to 30% too narrow, by our tests.", "r²SCAN can choose the wrong magnetic order, or give one to a crystal that really has none."], "values": {"formation_energy_eV_per_atom": -3.203, "energy_above_hull_meV_per_atom": 0, "cohesive_energy_eV_per_atom": 6.35, "band_gap_eV": 3.71, "gap_is_direct": false, "least_direct_gap_eV": 3.87, "density_g_per_cm3": 6.22, "volume_Å3_per_atom": 12.74, "magnetic_order": "antiferromagnetic", "kind_of_order_is_decided_in_this_method": true, "net_moment_μB_per_formula_unit": 0.0, "formation_energy_with_spin_orbit_eV_per_atom": -3.199, "band_gap_with_spin_orbit_eV": 3.71, "dimensions_of_bonding": 3, "is_polar": false, "nearest_neighbours_Å": {"Sb–O": 1.97, "Sc–O": 2.09, "Y–O": 2.2, "Gd–O": 2.3}, "neighbours": {"Gd": "8 O (2 at 2.30, 2 at 2.43 and 4 at 2.57 Å) [distorted GdO₈ cube]", "Y": "8 O (2 at 2.20, 4 at 2.46 and 2 at 2.60 Å, the nearest two 180° apart)", "Sc": "6 O (2 at 2.09 and 4 at 2.11 Å) [ScO₆ octahedron, angles 79 to 101°]", "Sb": "6 O (4 at 1.97 and 2 at 1.99 Å) [SbO₆ octahedron, angles 82 to 98°]", "O1": "2 Y at 2.20 Å and 2 Gd at 2.30 Å", "O2": "2 Sb at 1.99 Å (137° apart) and 2 Y at 2.60 Å", "O3": "2 Sc at 2.09 Å (122° apart) and 2 Gd at 2.43 Å", "O4": "1 Sb at 1.97 Å, 1 Sc at 2.11 Å (Sb–O–Sc 128°), 1 Y at 2.46 Å and 1 Gd at 2.57 Å"}, "shortest_distances_of_other_pairs_Å": {"Gd–Sb": 3.65, "Y–Y": 3.65, "Sc–Sc": 3.65, "Gd–Y": 3.67, "Gd–Sc": 3.67, "Y–Sb": 3.67, "Sc–Sb": 3.67, "Gd–Gd": 3.7, "Y–Sc": 3.7, "Sb–Sb": 3.7}, "lowest_mixture_of_other_formulas": [{"formula": "Gd2ScSbO7", "space_group": "Imma", "share_of_atoms": 0.5, "formation_energy_eV_per_atom": -3.176, "structure_is_by_analogy": true}, {"formula": "Y2ScSbO7", "space_group": "Imma", "share_of_atoms": 0.5, "formation_energy_eV_per_atom": -3.223, "structure_is_by_analogy": true}], "energy_above_that_mixture_meV_per_atom": -3}, "structure": {"cell": {"a": 7.308, "b": 7.404, "c": 10.357}, "sites": [["Gd", "4a", 0, 0, 0], ["Y", "4c", 0.25, 0.25, 0.25], ["Sc", "4d", 0.25, 0.25, 0.75], ["Sb", "4b", 0, 0, 0.5], ["O", "4e", 0, 0.25, 0.1322], ["O", "4e", 0, 0.25, 0.4292], ["O", "4e", 0, 0.25, 0.8478], ["O", "16j", 0.1991, 0.0292, 0.6259]], "relaxed_in": "r²SCAN", "before_relaxation": {"source": "a calculated one from the Materials Project", "space_group": "Imma", "cell": {"a": 7.386, "b": 7.464, "c": 10.441}, "sites": [["Gd", "4a", 0, 0, 0], ["Y", "4c", 0.25, 0.25, 0.25], ["Sc", "4d", 0.25, 0.25, 0.75], ["Sb", "4b", 0, 0, 0.5], ["O", "4e", 0, 0.25, 0.1317], ["O", "4e", 0, 0.25, 0.4263], ["O", "4e", 0, 0.25, 0.8477], ["O", "16j", 0.1998, 0.0297, 0.626]]}}, "notes_on_the_results": {"notes": ["Through its 8 O, Gd shares edges with 2 Gd, 4 Y, 4 Sc and 2 Sb. Through its 8 O, Y shares edges with 4 Gd, 2 Y, 2 Sc and 4 Sb. Through its 6 O, Sc shares edges with 4 Gd and 2 Y, and corners with 2 Sc (Sc–O–Sc 122°) and 4 Sb. Through its 6 O, Sb shares edges with 2 Gd and 4 Y, and corners with 4 Sc and 2 Sb (Sb–O–Sb 137°).", "The formation energy is relative to ferromagnetic hcp Gd, hcp Y (ferromagnetic in r²SCAN, unlike the real metal; the moments lower that metal by about 40 meV per Y atom), hcp Sc (ferromagnetic in r²SCAN, unlike the real metal; the moments lower that metal by about 40 meV per Sc atom), rhombohedral Sb and O₂ molecules.", "The band gap is indirect, from the zone-boundary point k = (0, 0, 1) to Γ. The least direct gap lies at Γ. Here k is in the reciprocal axes of the conventional cell."]}, "run_times": {"relaxation_and_ground_state": ["The learned potential PET-OMat, first guess at the structure, which DFT may not use (22 atoms): 8 s on 4 vCPUs (Intel Xeon).", "r²SCAN single point, 5 runs (22 atoms, spin-polarised): from 28 s (45 k-points) to 39 s (4×4×4 k-mesh, light settings) on 4 vCPUs (Intel Xeon), summing to 2.6 min.", "r²SCAN single point, 10 runs (spin-polarised): from 16 s (22 atoms, 45 k-points, light settings) to 47 s (88 atoms, 12 k-points, light settings) on 16 vCPUs (Intel Xeon), summing to 4.7 min.", "r²SCAN relaxation (22 atoms, 45 k-points, spin-polarised, 5 steps): 19 s on 16 vCPUs (Intel Xeon).", "r²SCAN single point with band energies, 3 runs (22 atoms, spin-polarised): from 17 s (3×3×3 k-mesh, bands at 13 k-points) to 40 s (5×5×5 k-mesh, bands at 78 k-points) on 16 vCPUs (Intel Xeon), summing to 80 s.", "r²SCAN+SOC single point with band energies (22 atoms, 3×3×3 k-mesh, bands at 13 k-points): 35 s on 16 vCPUs (Intel Xeon).", "Together these used 2.0 vCPU-hours."]}}